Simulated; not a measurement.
{"formula": "BaMnCuAs2", "space_group": "I-4m2", "property": "phonon-limited electrical resistivity", "method": {"name": "Harmonic phonons and their coupling to each spin's electrons by linear response in PBEsol, without spin–orbit coupling, and then the Boltzmann equation with the spins held in the ground state's order, whose result our own script scales to the converged plasma energies", "program": "dft", "known_error": "It leaves out magnons and disorder of the spins, and in our tests it gave 0.24 to 0.79 times the measured resistivities of seven magnets that are ordered at 300 K, and Fe's current a polarisation of 21%, against 77% measured in a film (arXiv:2412.20531)."}, "notes": ["The mesh of phonons stands for a supercell 12 Å wide.", "The resistivity that is given without an axis is the inverse of the conductivity's mean over directions, any mean free path is a mean too, and each plasma energy a root mean square.", "Magnons and disorder of the spins are left out. They add to the resistivity and mix the two spins' currents, the more so the nearer the ordering temperature is, which isn't calculated here.", "A magnet's phonons are interpolated plainly, with no correction from the mesh for the Fermi surface, which can put λ a fifth or more off.", "These numbers are for spins that are held in order, which can itself make directions differ. If the real crystal orders only below 300 K, or not at all, then at 300 K its current isn't polarised, and any disordered moments may scatter more than the phonons do.", "It's in PBEsol since we don't run r²SCAN's linear response on magnets.", "The remaining notes are on the crystal's structure and ground state.", "r²SCAN can give a metal moments that are too large, or that the real one lacks, and can choose the wrong order."], "caution": "Some of these results are doubtful; see the notes after them.", "values": {"resistivity_300K_microohm_cm": 44, "resistivity_by_axis_300K_microohm_cm": {"a": 41, "c": 52}, "current_weighted_mean_free_path_300K_nm": 7.0, "currents_spin_polarisation_towards_the_majority_percent": 23, "largest_size_of_that_polarisation_along_any_direction_percent": 32, "carriers_by_spin": {"majority": {"plasma_energy_eV": 3.0, "states_at_fermi_level_per_eV_per_atom": 0.26, "electron_phonon_coupling_lambda": 0.53, "transport_electron_phonon_coupling": 0.54}, "minority": {"plasma_energy_eV": 1.1, "states_at_fermi_level_per_eV_per_atom": 0.12, "electron_phonon_coupling_lambda": 0.11, "transport_electron_phonon_coupling": 0.11}}}, "structure": {"cell": {"a": 4.141, "c": 12.908}, "sites": [["Ba", "2a", 0, 0, 0], ["Mn", "2c", 0, 0.5, 0.25], ["Cu", "2d", 0, 0.5, 0.75], ["As", "4e", 0, 0, 0.3575]], "relaxed_in": "r²SCAN", "starting_structure": "a calculated one from the Alexandria database"}, "ground_state": {"method": "r²SCAN", "program": "dft", "energy_above_hull_meV_per_atom": 4, "magnetic_order": "ferromagnetic"}, "notes_on_the_results": {"notes": ["The values aren't for the structure given, but for the one to which it relaxes again in PBEsol, where its volume is 6.3% smaller and its cell's proportions change by 2%. The moments within its atoms' spheres are 15% below the ground state's, and its net moment is 3.82 μB per formula unit, against the ground state's 4.00.", "The current is shared between the spins by Ziman's formula, as if only phonons scattered, and no collision flipped a spin. Its polarisation is then +23% in the mean over directions, and runs from +1% to +32% with the direction.", "Any mean free path isn't scaled to the converged plasma energies, and its convergence wasn't checked. With an eighth of the points on the mesh for the Fermi surface, the resistivity differs by up to 4%. For any spin that carries much of the current, the full mesh's density of states is within 3% of the converged one. The phonons' own mesh wasn't refined. At q = (0.5, 0, 0.5) in the reciprocal axes of the cell that is given, where a distortion would double the primitive cell, the phonons are merely interpolated, so an instability there could be missed."]}, "run_times": {"this_property": ["PBEsol single point, 2 runs (5 atoms, spin-polarised): 12 s (100 k-points) and 23 s (864 k-points) on 4 vCPUs (Intel Xeon).", "PBEsol relaxation (5 atoms, 400 k-points, spin-polarised, 6 steps): 42 s on 4 vCPUs (Intel Xeon).", "PBEsol DFPT electron–phonon coupling with its ground state and Boltzmann resistivity (5 atoms, 432 k-points, 16-point q-mesh, 8,192-point fine k- and q-mesh, spin-polarised): 20 min on 60 vCPUs (Intel Xeon).", "Together these used 21 vCPU-hours."]}}